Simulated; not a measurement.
{"formula": "TlSnPS4", "space_group": "Pna2_1", "property": "surface energy and band edges", "of": {"face": "(1 0 0)", "termination": "2 S, with P at 1.20 Å beneath it as cut"}, "method": {"name": "r²SCAN+rVV10 on a slab, with HSE06 for the band edges that are marked so", "program": "dft", "known_error": "In our tests on ten faces, ionisation energies were on average 0.4 eV off in HSE06 and 0.8 in r²SCAN, and up to 1.1 and 1.7 too low (MgO), and seven faces' affinities 0.3 and 0.4 eV off on average, and up to 0.9 and 1.2; the surface energy is untested."}, "notes": ["The cut isn't flat, but goes round some atoms.", "The cut breaks 6.8 Tl–S (3.24 to 3.44 Å) and 3.4 Sn–S (2.87 Å) bonds per nm², besides 3.4 Sn–S (3.14 Å) contacts, for the two new faces together.", "The slab is bare and stoichiometric. A learned potential (PET-OMat) chose its cut and starting positions, from which r²SCAN+rVV10 relaxed it, with its middle held. A reconstruction may have been missed.", "The remaining notes are on the crystal's structure and ground state.", "The gap in r²SCAN+rVV10 is typically 20 to 30% too narrow, by our tests.", "With spin–orbit coupling a gap in r²SCAN+rVV10 is usually too narrow, so it needn't be nearer the real one than the gap without."], "structure": {"cell": {"a": 11.819, "b": 8.809, "c": 6.629}, "sites": [["Tl", "4a", 0.1038, 0.1349, 0], ["Sn", "4a", 0.1312, 0.6176, 0.0454], ["P", "4a", 0.1588, 0.3729, 0.4798], ["S", "4a", 0.0463, 0.1947, 0.4943], ["S", "4a", 0.07, 0.5736, 0.4576], ["S", "4a", 0.2374, 0.849, 0.7389], ["S", "4a", 0.2426, 0.8706, 0.2331]], "relaxed_in": "r²SCAN+rVV10", "starting_structure": "a calculated one from the Materials Project", "slab": {"atoms": 56, "thickness_A": 23.6, "surface_cell": {"a": 6.63, "b": 8.81, "gamma": 90.0}}}, "values": {"surface_energy_J_per_m2": 0.31, "ionisation_energy_eV": 5.64, "electron_affinity_eV": 3.89, "ionisation_energy_hse06_eV": 5.85, "electron_affinity_hse06_eV": 3.62, "gap_at_face_eV": 1.75, "tensile_surface_stress_averaged_over_directions_N_per_m": 0.3, "outer_atoms_move_out_from_slab_middle_A": {"S": -0.15}}, "ground_state": {"method": "r²SCAN+rVV10", "program": "dft", "energy_above_hull_meV_per_atom": 2, "magnetic_order": "none"}, "notes_on_the_results": {"notes": ["The values leave out spin–orbit coupling, which takes the crystal's gap from 1.75 to 1.62 eV, and can move both band edges.", "Another cut of this face gives 0.31 J/m²."]}, "run_times": {"this_property": ["The learned potential PET-OMat, first guess at the structure, which DFT may not use (28 atoms): 8 s on 4 vCPUs (Intel Xeon).", "The learned potential PET-OMat, screening and relaxations of candidate slabs, 3 runs (at most 128 atoms): from 73 s (1 face) to 10 min (14 faces) on 16 vCPUs (AMD EPYC), summing to 14 min.", "r²SCAN+rVV10 relaxation in a fixed cell, 10 runs (6 k-points, cell with vacuum): from 23 s (28 atoms, 7 steps) to 90 s (84 atoms, 8 steps) on 16 vCPUs (AMD EPYC), summing to 9.5 min.", "r²SCAN+rVV10 single point, 14 runs: from 13 s (56 atoms, 2 k-points, cell with vacuum) to 1.7 min (84 atoms, 8 k-points, cell with vacuum) on 16 vCPUs (AMD EPYC), summing to 7.8 min.", "r²SCAN+rVV10 single point, 3 runs (28 atoms): from 19 s to 25 s (both of those: 4 k-points, cell with vacuum) on 4 vCPUs (AMD EPYC), summing to 69 s.", "r²SCAN+rVV10 single point with band energies, 5 runs (cell with vacuum): from 67 s (56 atoms, 12 k-points, bands at 20 k-points) to 2.3 min (84 atoms, 8 k-points, bands at 17 k-points) on 16 vCPUs (AMD EPYC), summing to 8.7 min.", "r²SCAN+rVV10 single point with band energies (28 atoms, 18 k-points, bands at 1 k-point): 22 s on 4 vCPUs (AMD EPYC).", "HSE06 single point with band energies (28 atoms, 18 k-points, bands at 1 k-point): 31 s on 32 vCPUs (AMD EPYC).", "HSE06 single point, 4 runs (cell with vacuum): from 37 s (28 atoms, 4 k-points) to 88 s (56 atoms, 4 k-points) on 16 vCPUs (AMD EPYC), summing to 3.7 min.", "Together these used 12 vCPU-hours.", "These runs were for 5 cuts of its faces together."]}}